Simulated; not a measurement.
{"formula": "Pd2GeSb", "space_group": "Pmc2_1", "property": "orbital make-up of the electronic states", "method": {"name": "r²SCAN, with Löwdin's projections of the states", "program": "our DFT code", "known_error": "In our tests on 61 crystals, our DFT code and VASP agreed within 0.05 eV on a centre and 1 point on a share nine times in ten, but another choice of orbitals often changes a share by 10 to 60% of itself, and typically moves a centre by 0.1 eV, or by 0.3 for an early metal's d and 0.7 for a metal's p."}, "notes": ["Our DFT code projects the states on free atoms' orbitals, made orthogonal by Löwdin's method, and our own script averages over energy, so counts and shares are approximate.", "A shell's centre is the mean energy of the middle 80% of its filled states, over all its element's atoms, and its marks are the means around their 10% and 90% points. Its count includes its share of the bonds, so a formally empty shell has one too.", "Energies are from the Fermi level, and states are counted down to −12 eV, or −17 for Ge 4s, Ge 4p, Sb 5s and Sb 5p. A shell may have gaps between its marks, so its centre is a mean and needn't be a level. Weight in a distant band can pull a mark far out, and the centre too.", "Densities of states are of both spins, and are converged to about 5%, except beside narrow peaks and in dips. Those at the Fermi level are averaged over about 0.1 eV, so beside a steep edge they take in its tail.", "The rest of the states lies in shells that aren't named, such as most elements' outer s, or in no orbital, as between the atoms. Most metals' empty p shells aren't projected on, so their neighbours' counts and shares take in part of that weight.", "These states are calculated without spin–orbit coupling, which would split Sb 5p."], "structure": {"cell": {"a": 3.896, "b": 6.629, "c": 5.739}, "sites": [["Pd", "2a", 0, 0.0607, 0], ["Pd", "2b", 0.5, 0.4609, 0.0037], ["Ge", "2a", 0, 0.3459, 0.2872], ["Sb", "2b", 0.5, 0.1665, 0.69]], "relaxed_in": "r²SCAN", "starting_structure": "a calculated one from the Open Quantum Materials Database"}, "values": {"filled_shells": {"Pd 4d": {"electrons_per_atom": 9.3, "centre_eV": -3.83, "lower_mark_eV": -5.6, "upper_mark_eV": -2.2}, "Ge 4s": {"electrons_per_atom": 1.6, "centre_eV": -8.58, "lower_mark_eV": -10.4, "upper_mark_eV": -2.2}, "Ge 4p": {"electrons_per_atom": 2.6, "centre_eV": -3.64, "lower_mark_eV": -6.7, "upper_mark_eV": -0.7}, "Sb 5s": {"electrons_per_atom": 1.6, "centre_eV": -9.94, "lower_mark_eV": -11.7, "upper_mark_eV": -2.8}, "Sb 5p": {"electrons_per_atom": 3.2, "centre_eV": -4.08, "lower_mark_eV": -6.7, "upper_mark_eV": -1.0}}, "states_at_the_fermi_level_per_eV_per_atom": 0.41, "mean_states_per_eV_per_atom_in_ranges_from_the_fermi_level": {"−1.5 to 0 eV": 0.36, "−0.3 to 0 eV": 0.39, "0 to 0.3 eV": 0.41, "0 to 1.5 eV": 0.42}, "shares_at_the_fermi_level_percent": {"Pd 4d": 31, "Ge 4p": 27, "Sb 5p": 24, "Ge 4s": 6, "Sb 5s": 6, "the rest": 6}, "states_at_the_fermi_level_per_eV_per_atom_of_its_element": {"Pd 4d": 0.25, "Ge 4s": 0.1, "Ge 4p": 0.44, "Sb 5s": 0.094, "Sb 5p": 0.39}}, "ground_state": {"method": "r²SCAN", "program": "our DFT code", "energy_above_hull_meV_per_atom": 73, "magnetic_order": "none"}, "notes_on_the_results": {"notes": ["Within 1.5 eV of the Fermi level the density of states, per eV and atom and averaged over about 0.1 eV, is highest (0.45) at +1.00 eV. Within 1.5 eV of the Fermi level it is lowest (0.25) at −1.30 eV."]}, "run_times": {"this_property": ["Our DFT code, r²SCAN single point with density of states (8 atoms, 324 k-points, 2,040-point k-mesh for the density of states): 78 s on 16 vCPUs (Intel Xeon)."]}}